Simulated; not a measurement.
{"material": "amorphous Al₅₂B₂₅Si₂₃ oxide", "nominal_atomic_percent": {"Al": 19.89, "B": 9.56, "O": 61.76, "Si": 8.8}, "how_its_cells_were_made": "The learned potential PET-MAD-S 1.6 cooled 6 melts of about 102 atoms (starting temperature 3900 to 4300 K) at 110 to 120 K/ps, with its pressure corrected to DFT's, to 45% of their starting temperature, and then to 300 K in a few ps. VASP, in r²SCAN+rVV10 without spin, then relaxed each glass's atoms and volume at 0 K. Springs kept the hot anions from pairing. So fast a quench leaves more disorder than a real glass has, and the composition may really crystallise or unmix.", "cell": "Number 3 of 6. One cell's values scatter about the glass's.", "atoms_in_the_cell": {"Al": 21, "B": 9, "O": 63, "Si": 9}, "structure": {"method": "A learned potential's quench, last relaxed in r²SCAN+rVV10 by our DFT code.", "cubic_cell_side_angstrom": 10.78, "positions_angstrom": {"Al": [[7.38, 4.2, 6.42], [8.02, 2.25, 9.06], [6.44, 9.47, 0.16], [10.15, 3.45, 7.77], [5.3, 10.7, 3.02], [3.82, 5.62, 8.99], [3.49, 5.86, 1.26], [3.62, 0.01, 9.9], [5.66, 1.48, 0.48], [7.5, 10.53, 5.31], [3.63, 8.13, 3.54], [0.83, 7.53, 2.31], [4.4, 3.58, 5.29], [10.43, 1.04, 2.36], [6.32, 8.57, 6.69], [3.02, 3.18, 10.26], [6.69, 8.0, 3.64], [6.21, 0.44, 8.23], [9.23, 10.05, 9.49], [4.92, 2.91, 7.89], [6.91, 2.5, 3.79]], "B": [[10.0, 3.71, 0.78], [0.42, 5.55, 4.54], [3.81, 1.07, 6.19], [7.9, 2.94, 1.13], [10.18, 0.79, 6.33], [10.05, 7.33, 8.89], [4.63, 3.65, 1.66], [8.15, 6.73, 7.46], [5.35, 6.95, 10.02]], "O": [[7.7, 8.44, 2.33], [10.25, 4.53, 4.75], [5.98, 10.74, 1.35], [10.33, 2.28, 6.31], [7.76, 5.86, 6.48], [9.3, 6.4, 8.2], [4.11, 1.66, 10.41], [5.27, 4.86, 1.87], [4.06, 6.58, 10.56], [6.08, 7.83, 10.7], [2.42, 10.66, 8.71], [6.58, 0.73, 4.08], [0.33, 6.41, 3.53], [1.41, 5.63, 5.46], [9.91, 8.65, 8.78], [7.3, 2.27, 0.07], [5.47, 10.38, 9.63], [10.28, 8.32, 1.55], [8.7, 4.02, 0.77], [6.47, 10.37, 6.76], [10.53, 0.18, 10.21], [5.87, 3.84, 4.1], [10.34, 2.08, 3.72], [2.8, 0.14, 6.08], [9.9, 2.51, 9.26], [2.23, 4.99, 9.83], [1.74, 6.46, 1.12], [5.19, 8.98, 3.44], [5.19, 2.46, 1.87], [3.1, 3.75, 6.62], [2.92, 6.22, 7.45], [3.1, 9.93, 0.52], [4.2, 1.84, 5.15], [0.35, 0.1, 7.0], [1.17, 0.4, 1.96], [4.02, 6.68, 2.67], [2.15, 8.76, 2.68], [5.49, 6.3, 8.85], [4.65, 8.27, 7.07], [4.43, 1.25, 7.45], [3.78, 4.87, 4.27], [3.6, 0.16, 2.91], [9.09, 0.31, 5.73], [8.26, 9.54, 0.14], [5.69, 3.8, 6.6], [8.08, 0.44, 8.78], [4.2, 3.88, 9.12], [10.37, 2.32, 0.97], [0.17, 4.58, 0.5], [7.51, 7.89, 7.72], [9.21, 10.62, 2.37], [0.75, 4.42, 7.66], [1.94, 8.66, 7.14], [7.86, 2.54, 2.38], [1.59, 2.25, 10.0], [7.23, 8.78, 5.1], [0.26, 6.81, 9.72], [6.23, 6.39, 3.98], [8.13, 3.07, 5.08], [3.37, 3.94, 1.1], [3.15, 7.66, 5.08], [6.33, 2.16, 8.62], [8.38, 3.51, 7.74]], "Si": [[2.49, 10.29, 1.96], [1.88, 10.29, 7.27], [9.77, 3.01, 4.84], [2.0, 4.9, 6.76], [5.11, 5.36, 3.49], [0.16, 1.68, 10.26], [1.03, 5.75, 10.58], [3.2, 7.76, 6.64], [8.95, 9.2, 1.66]]}}, "density": {"method": "The volume that VASP's r²SCAN+rVV10 gave after the learned potential's quench.", "known_error": "It was 4% from the measured density (root mean square) in 45 oxide glasses and dense films.", "g_per_cm3": 2.55}, "thermal_conductivity": {"method": "Calculated by the harmonic theory of Allen and Feldman, in r²SCAN+rVV10 without spin, by our plane-wave PAW DFT code. That relaxed the cell's atoms again at its volume, to 0.003 eV/Å, and found its force constants by perturbation theory, at 500 eV and Γ. They were interpolated to 4×4×4 wavevectors, with the long-ranged forces of the Born charges. A mode's diffusivity sums its couplings to the others by the heat flux, and we gave that sum's delta function a Gaussian's standard deviation of 1.6 meV, which is four spacings of the lower half of the modes. The modes have Bose–Einstein statistics, and the structure is frozen at every temperature. Anharmonicity, the long free paths of sound waves, any electrons' heat and a film's interfaces are left out.", "known_error": "It usually reads low, and it failed its check on films. For about 55 bulk oxide glasses at room temperature, it gave a median 0.8 of the measured value, and 0.65 to 1.1 for eight in ten. About a quarter of those were measured as diffusivities, which we multiplied by our own heat capacities. For 19 oxide and nitride films the median was 0.8 too, but that range was 0.5 to 1.6, and it predicted the changes between one laboratory's films no better than assuming none. In–Zn and In–Ga–Zn oxides read 0.45 to 0.75, and no oxide of Hf or Zr could be checked. Other temperatures are nearly unchecked, and the cold values can be much lower still, as Si₃N₄'s was at 100 K.", "at_300_k_w_per_m_k": 1.0, "along_x_y_and_z_at_300_k_w_per_m_k": [1.1, 1.03, 0.874], "by_temperature_w_per_m_k": {"100 K": 0.445, "150 K": 0.652, "200 K": 0.805, "250 K": 0.918, "300 K": 1.0, "400 K": 1.11, "500 K": 1.18, "600 K": 1.22}}, "dielectric_response": {"method": "Perturbation theory in r²SCAN+rVV10 by our DFT code, on a shifted 2×2×2 mesh, with the ions' part from the harmonic modes at Γ. One soft mode can dominate that part in a cell.", "known_error": "These weren't themselves checked against measurements. In 356 oxide cells both constants were a median 2% above those of a method in VASP, whose static constant erred by about 25% against measured oxides. That one was 1.6 to 1.8 times too high for five of nine films with much La or Zr, and only 0.4 to 0.6 of the four highest measured constants, those of Nb₂O₅, SrTa₂O₆, LaLuO₃ and a bismuth borate.", "electronic_dielectric_constant": 2.44, "static_dielectric_constant": 6.21, "mean_born_charges_e": {"Al": 2.75, "B": 2.21, "O": -1.69, "Si": 3.24}}, "run_times": ["r²SCAN+rVV10 relaxation, perturbation theory with a field and Allen–Feldman sums in our DFT code (102 atoms): 374 s on 16 vCPUs (AMD EPYC)."]}